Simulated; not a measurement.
{"material": "amorphous Ta₉₅Zr₅ oxide", "family": "amorphous high-κ oxides", "design": {"base": "Ta", "second": "Zr", "second_percent": 5, "third": null, "third_percent": 0, "fourth": null, "fourth_percent": 0, "nitrogen": 0}, "nominal_atomic_percent": {"O": 71.22, "Ta": 27.34, "Zr": 1.44}, "method": "One cell of this glass, which learned potentials quenched from the melt and DFT then relaxed. One cell's values scatter about the glass's. Springs kept the hot anions from pairing. So fast a quench leaves more disorder than a real glass has, and the composition may really crystallise or unmix. VASP then calculated the cells in r²SCAN+rVV10 at one k-point, without spin. A cell counts as relaxed if no force is over 0.15 eV/Å. A learned potential proposes how the ions follow a strain or a field, and directions in which it slides are pinned. That can leave one cell's modulus a fifth too high. The moduli are Voigt's averages, an upper bound. Neighbours are counted within 1.32 times the cation's usual distance to its three nearest anions, and their means are over the cations. The mean bond length averages each kind of bond's median. The formation energy is from the elements' crystals and molecules, whose runs had their own cutoff and k-meshes, with no correction. The electrons' responses are plain r²SCAN's. The spectrum is of independent electrons on a finer mesh, with the empty bands raised by HSE06's shift. Tauc's line is fitted where α is 30,000 to 200,000 per cm, and no gap is given where it ends well below the cells' lowest transitions. The index is at 633 nm, from ε∞ in a finite field, with that spectrum's dispersion.", "check_against_measurements": {"summary": "Against measurements on dense films and bulk glasses of oxides and oxynitrides, this method's mean error, and its root-mean-square error in a change, were: density 1% low and 5% (45 cases); Young's modulus 18% low and 21% (29 cases); index 1% high and 3% (34 cases); dielectric constant κ 3% low and 37% (76 cases); Tauc gap 13% low and 23% (31 cases, and 1 with no value). Over amorphous materials of all sorts, they were 1% high and 2% for 50 bond lengths, and 1% high and 13% for 53 coordination numbers. No formation energy or thermal conductivity was compared.", "properties": {"density": {"bar": "met", "least_change_taken_as_resolved": "12%"}, "Young's modulus": {"bar": "missed, with an error in a change of 21% (23% among films), against a bar of 11% and 64% for predicting no change", "least_change_taken_as_resolved": "26%"}, "refractive index": {"bar": "missed, with an error in a change of 4.1% among films, against a bar of 3.5% and 19% for predicting no change", "least_change_taken_as_resolved": "7%"}, "dielectric constant κ": {"bar": "missed, with an error in a change of 37% (45% among films), against a bar of 15% and 90% for predicting no change", "least_change_taken_as_resolved": "57%"}, "Tauc gap": {"bar": "missed, with an error in a change of 23%, against a bar of 9% and 39% for predicting no change", "least_change_taken_as_resolved": "26%"}, "mean bond length": {"bar": "missed, with an error in a change of 2.7% among films, against a bar of 2% and 22% for predicting no change", "least_change_taken_as_resolved": "4%"}, "mean coordination number": {"bar": "missed, with an error in a change of 13% (15% among films), against a bar of 10% and 69% for predicting no change", "least_change_taken_as_resolved": "17%"}}}, "atoms_in_the_cell": {"O": 72, "Ta": 28, "Zr": 1}, "density_g_per_cm3": 7.628, "youngs_modulus_gpa": 95.775, "mean_coordination": 5.724, "mean_bond_length_angstrom": 1.964, "formation_energy_ev_per_atom": -3.04, "static_dielectric_constant": 19.788, "refractive_index": 2.137, "tauc_gap_ev": 4.738, "bulk_modulus_gpa": 69.731, "shear_modulus_gpa": 37.674, "electronic_dielectric_constant": 4.375, "hse06_gap_between_levels_at_gamma_ev": 4.834, "failures": [], "structure_from_the_learned_potential": {"cubic_cell_side_angstrom": 11.287, "positions_angstrom": {"O": [[2.694, 0.365, 7.693], [7.995, 1.266, 10.201], [8.812, 1.155, 7.567], [10.723, 10.951, 5.942], [6.427, 7.091, 1.152], [5.874, 9.701, 6.732], [1.597, 4.707, 10.895], [6.994, 4.341, 1.235], [9.715, 2.734, 2.246], [10.192, 0.352, 0.126], [2.497, 10.002, 10.159], [3.307, 7.761, 4.67], [5.949, 4.018, 5.902], [2.144, 6.884, 7.905], [8.424, 4.805, 3.616], [5.149, 0.069, 11.152], [2.708, 9.398, 1.807], [3.447, 3.759, 1.276], [3.601, 5.185, 4.959], [10.031, 8.631, 4.542], [9.46, 10.423, 9.282], [5.535, 2.591, 10.48], [7.633, 7.739, 3.315], [1.334, 9.354, 7.399], [7.705, 8.135, 7.912], [5.193, 1.008, 5.814], [5.187, 2.176, 1.956], [8.796, 1.469, 4.548], [10.306, 5.29, 10.916], [10.42, 8.751, 1.165], [7.655, 10.3, 2.522], [10.693, 0.212, 2.55], [5.94, 5.696, 3.468], [3.431, 2.874, 7.209], [0.486, 7.922, 10.023], [11.106, 2.468, 10.873], [3.954, 9.054, 8.038], [10.311, 8.305, 7.253], [0.121, 1.018, 8.462], [1.758, 4.935, 3.077], [1.166, 2.185, 5.743], [11.112, 3.773, 4.282], [5.017, 5.245, 10.886], [8.953, 6.58, 5.994], [6.69, 2.759, 8.103], [3.612, 0.1, 3.141], [1.27, 3.403, 8.534], [6.465, 7.278, 5.76], [9.221, 7.504, 9.822], [6.692, 10.345, 9.193], [3.232, 7.496, 10.205], [8.982, 3.579, 6.046], [3.637, 6.584, 1.378], [10.759, 5.523, 8.387], [7.862, 9.339, 0.202], [9.686, 3.088, 9.047], [1.342, 2.271, 2.322], [5.146, 9.131, 3.213], [2.773, 0.822, 0.753], [0.79, 6.626, 1.174], [8.09, 9.931, 5.69], [8.036, 5.301, 8.142], [5.019, 9.017, 0.575], [3.508, 10.332, 5.412], [5.833, 7.605, 9.472], [0.911, 7.326, 5.531], [4.485, 6.603, 6.894], [3.259, 2.718, 4.1], [1.336, 9.622, 4.303], [9.091, 6.5, 1.39], [1.543, 4.876, 6.115], [5.069, 0.918, 8.272]], "Ta": [[5.397, 5.681, 5.207], [9.88, 1.085, 9.594], [0.252, 9.079, 5.804], [0.117, 4.195, 9.854], [1.771, 3.78, 4.618], [4.256, 10.733, 6.992], [5.309, 3.643, 0.651], [8.334, 8.084, 5.079], [5.684, 8.035, 7.566], [4.819, 7.122, 11.05], [2.517, 6.536, 6.087], [9.459, 6.786, 7.921], [3.388, 1.765, 2.426], [11.062, 1.718, 1.494], [10.593, 7.128, 0.169], [1.601, 1.874, 7.503], [3.142, 9.436, 3.726], [1.958, 8.439, 8.994], [8.128, 9.192, 9.607], [3.453, 10.408, 0.379], [8.359, 3.543, 7.783], [6.175, 0.831, 9.833], [9.013, 0.246, 5.949], [2.263, 5.391, 1.329], [7.582, 5.858, 2.202], [5.174, 2.479, 6.866], [6.467, 8.932, 1.987], [9.382, 3.313, 4.136]], "Zr": [[9.417, 10.317, 1.524]]}}, "structure_relaxed_by_dft": {"cubic_cell_side_angstrom": 11.116, "positions_angstrom": {"O": [[2.616, 0.231, 7.578], [7.828, 1.233, 10.213], [8.57, 1.121, 7.656], [10.551, 10.933, 5.937], [6.357, 6.994, 1.163], [5.632, 9.395, 6.335], [1.621, 4.65, 10.789], [7.038, 4.384, 1.048], [9.992, 2.593, 2.033], [10.219, 0.29, 0.292], [2.408, 9.944, 10.179], [3.246, 7.599, 4.689], [5.902, 4.007, 5.742], [2.021, 6.845, 7.83], [8.214, 4.464, 3.5], [4.922, 0.186, 11.034], [2.514, 9.138, 1.865], [3.452, 3.749, 1.354], [3.41, 4.995, 4.883], [9.715, 8.837, 4.251], [9.213, 10.195, 9.282], [5.383, 2.626, 10.284], [7.526, 7.647, 3.352], [1.141, 9.25, 7.312], [7.487, 7.943, 7.504], [5.399, 0.982, 5.731], [5.287, 2.274, 1.98], [8.917, 1.055, 4.003], [10.189, 5.303, 10.687], [10.029, 8.746, 1.118], [7.639, 10.205, 2.428], [0.075, 0.149, 2.601], [5.737, 5.481, 3.266], [3.343, 2.774, 7.012], [0.416, 7.954, 9.849], [11.111, 2.416, 10.696], [3.858, 8.98, 7.903], [9.771, 8.289, 6.799], [0.071, 0.935, 8.413], [1.663, 4.988, 3.092], [1.152, 2.04, 5.618], [10.887, 3.697, 4.309], [4.899, 5.251, 10.682], [8.867, 6.381, 5.696], [6.544, 2.788, 8.047], [3.737, 0.033, 2.62], [1.299, 3.323, 8.392], [6.291, 7.108, 5.564], [9.0, 7.35, 9.518], [6.492, 10.261, 8.879], [3.18, 7.427, 10.039], [8.747, 2.772, 5.791], [3.632, 6.57, 1.44], [10.687, 5.463, 8.17], [7.406, 9.074, 0.119], [9.546, 3.032, 8.984], [1.498, 2.471, 2.682], [5.086, 8.978, 3.26], [2.287, 0.994, 0.827], [0.81, 6.705, 1.134], [7.937, 10.018, 5.698], [8.038, 5.087, 7.75], [4.836, 8.956, 0.677], [3.433, 10.481, 5.166], [5.857, 7.625, 9.339], [0.739, 7.235, 5.472], [4.344, 6.379, 6.829], [3.447, 2.557, 4.194], [1.295, 9.473, 4.246], [9.069, 6.386, 1.471], [1.351, 4.718, 6.029], [4.905, 0.979, 8.128]], "Ta": [[5.199, 5.581, 5.002], [9.725, 0.94, 9.671], [0.162, 9.057, 5.701], [0.162, 4.108, 9.716], [1.767, 3.615, 4.502], [4.28, 10.659, 6.794], [5.327, 3.695, 0.628], [8.134, 8.034, 5.308], [5.459, 7.841, 7.4], [4.755, 7.115, 10.939], [2.284, 6.358, 6.049], [9.299, 6.561, 7.709], [3.47, 1.901, 2.434], [0.343, 1.512, 1.354], [10.404, 7.14, 0.157], [1.528, 1.736, 7.401], [3.158, 9.245, 3.711], [1.94, 8.468, 8.905], [7.796, 8.977, 9.465], [3.314, 10.355, 0.634], [8.298, 3.222, 7.587], [6.038, 0.854, 9.707], [8.86, 0.482, 5.861], [2.215, 5.409, 1.367], [7.54, 5.784, 2.259], [5.111, 2.503, 6.709], [6.455, 8.821, 2.003], [9.336, 2.991, 3.756]], "Zr": [[9.651, 10.012, 2.527]]}}, "run_times": ["melt and quench on the learned potential PET-MAD-S 1.6 (with VASP's single points, to correct its pressure), 6 runs (97 to 101 atoms): 3,800 to 7,905 s each on 4 vCPUs (AMD EPYC, Intel Xeon).", "r²SCAN+rVV10 relaxation in VASP, 6 runs (97 to 101 atoms): 589 to 2,850 s each on 16 vCPUs (AMD EPYC).", "r²SCAN response to a field in VASP, 4 runs (97 to 101 atoms): 1,577 to 2,350 s each on 16 vCPUs (AMD EPYC, Intel Xeon).", "r²SCAN+rVV10 force constants in VASP, 4 runs (97 to 101 atoms): 547 to 622 s each on 16 vCPUs (AMD EPYC, Intel Xeon).", "r²SCAN+rVV10 elastic constants in VASP, 6 runs (97 to 101 atoms): 832 to 1,619 s each on 16 vCPUs (AMD EPYC, Intel Xeon).", "HSE06 levels in VASP, 4 runs (97 to 101 atoms): 221 to 352 s each on 16 vCPUs (AMD EPYC, Intel Xeon).", "r²SCAN optical spectrum in VASP, 4 runs (97 to 101 atoms): 411 to 1,029 s each on 16 vCPUs (AMD EPYC, Intel Xeon).", "r²SCAN response to a field in VASP (again, by damped steps, as the Born charges had missed their sum rule) (97 atoms): 4,244 s on 16 vCPUs (AMD EPYC)."]}